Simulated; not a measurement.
{"formula": "Ti5NbC4", "space_group": "C2/m", "property": "magnetic moments under pressure", "method": {"name": "r²SCAN, from cells of slightly less and more volume with the shape and atoms relaxed, at 0 K", "program": "dft", "known_error": "In our tests of r²SCAN on three strongly magnetic metals, the net moment's fall with pressure was within 12% of the measured one in two of them, but three times too small in YFe₂, and in 29 crystals whose d ln m/d ln V was 1 or more, another meta-GGA found no magnetic order in half, and typically differed by a factor of two in the rest."}, "caution": "Some of these results are doubtful; see the notes after them.", "structure": {"cell": {"a": 13.296, "b": 3.105, "c": 6.167, "beta": 104.83}, "sites": [["Ti", "2a", 0, 0, 0], ["Ti", "4i", 0.3331, 0, 0.1782], ["Ti", "4i", 0.335, 0, 0.6469], ["Nb", "2c", 0, 0, 0.5], ["C", "4i", 0.1723, 0, 0.5949], ["C", "4i", 0.4966, 0, 0.2393]], "relaxed_in": "r²SCAN", "starting_structure": "a calculated one from the Alexandria database"}, "values": {"log_moment_slope_with_log_volume": null, "hydrostatic_bulk_modulus_GPa": 191}, "ground_state": {"method": "r²SCAN", "program": "dft", "energy_above_hull_meV_per_atom": 75, "magnetic_order": "ferromagnetic", "kind_of_order_is_decided_in_this_method": false}, "notes_on_the_results": {"notes": ["With 2% less and more volume (steps of 0.02 in ln V), and the shape and atoms relaxed, in the same magnetic order, the pressure changes by +3.99 and −3.64 GPa, which is a bulk modulus of 191 GPa. Each 1% of volume changes a by 0.30%, b by 0.29% and c by 0.38%, and the angles too.", "The integral of the spin density's size, which is 0.07 μB per atom, changes by −0.54% when squeezed and by −0.66% when stretched. Those make no single slope, as where the spin state changes. The squeezed side alone gives a d ln m/d ln V of 0.27 and the stretched side −0.33, and neither counts as a result.", "Its elastic constants didn't settle whether the structure is mechanically stable, and these results are for it with its symmetry kept.", "The remaining notes are on the crystal's structure and ground state.", "The magnetic order is undecided, since the lowest states are too close to rank with confidence. DFT often gives a metal weak moments that the real one lacks, so this one's may not be real."]}, "run_times": {"this_property": ["r²SCAN relaxation in a fixed cell, 9 runs (10 atoms, 756 k-points, spin-polarised): from 31 s (2 steps) to 58 s (4 steps) on 16 vCPUs (AMD EPYC), summing to 6.9 min."]}}